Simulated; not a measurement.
{"formula": "La4ZnGe3", "space_group": "Pmm2", "property": "Bader charges", "method": {"name": "r²SCAN, with Bader's analysis of the density", "program": "our DFT code", "known_error": "In our tests on over 100 crystals, our DFT code's and VASP's mean charges of an element differed by 0.01 e in the median, and by about 0.3 e at most, in perchlorates, where our DFT code's match a calculation with all the electrons."}, "notes": ["Sites are numbered by element in the order of the structure's list, and are given only where an element's atoms differ by 0.05 e or more.", "A Bader charge is not an oxidation state: in a salt it's usually smaller, and in an alloy it also counts how the atoms share the space.", "Our own script averages the atoms' charges, and gives any maximum of the density on a bond between two like atoms of a non-metal or metalloid to those atoms.", "Electrons between the atoms, as in an electride, count as an atom's unless the density has a maximum there.", "The remaining notes are on the crystal's structure and ground state.", "r²SCAN can give a metal moments that are too large, or that the real one lacks, and can choose the wrong order."], "structure": {"cell": {"a": 4.183, "b": 4.522, "c": 11.555}, "sites": [["La", "1a", 0, 0, 0], ["La", "1b", 0, 0.5, 0.496], ["La", "1c", 0.5, 0, 0.2806], ["La", "1d", 0.5, 0.5, 0.7816], ["Zn", "1a", 0, 0, 0.7048], ["Ge", "1b", 0, 0.5, 0.2135], ["Ge", "1c", 0.5, 0, 0.5679], ["Ge", "1d", 0.5, 0.5, 0.067]], "relaxed_in": "r²SCAN", "starting_structure": "a calculated one from the Alexandria database"}, "values": {"mean_charges_e": {"La": 1.24, "Zn": -0.89, "Ge": -1.35}, "charges_of_unlike_sites_e": {"La1": 1.24, "La2": 1.28, "La3": 1.25, "La4": 1.17, "Ge1": -1.25, "Ge2": -1.56, "Ge3": -1.24}, "mean_basin_volumes_Å3": {"La": 26.4, "Zn": 25.3, "Ge": 29.2}}, "ground_state": {"method": "r²SCAN", "program": "our DFT code", "energy_above_hull_meV_per_atom": 89, "magnetic_order": "ferromagnetic"}, "run_times": {"this_property": ["Our DFT code, r²SCAN single point with Bader charges (8 atoms, 504 k-points, spin-polarised): 6.0 min on 16 vCPUs (AMD EPYC)."]}}